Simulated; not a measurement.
{"material": "amorphous Ta₇₆Mo₁₉Ni₅", "nominal_atomic_percent": {"Mo": 19.0, "Ni": 5.0, "Ta": 76.0}, "how_its_cells_were_made": "The learned potential PET-MAD-S 1.6 cooled 6 melts of about 100 atoms (starting temperature 2700 to 3100 K) at 21 to 72 K/ps, with its pressure corrected to DFT's, to 45% of their starting temperature, and then to 300 K in a few ps. VASP, in r²SCAN at one k-point, without spin, then relaxed each glass's atoms and volume at 0 K. So fast a quench leaves more disorder than a real glass has, and the composition may really crystallise or unmix.", "cell": "Number 3 of 6. One cell's values scatter about the glass's.", "atoms_in_the_cell": {"Mo": 19, "Ni": 5, "Ta": 76}, "structure": {"method": "A learned potential's quench, relaxed in r²SCAN by VASP.", "cubic_cell_side_angstrom": 12.115, "positions_angstrom": {"Mo": [[4.21, 3.26, 3.26], [1.63, 7.82, 4.1], [4.16, 4.58, 6.07], [6.65, 11.99, 4.45], [5.0, 3.61, 8.19], [4.38, 11.95, 10.77], [2.49, 7.71, 9.53], [10.46, 5.74, 6.58], [10.21, 6.52, 2.44], [11.91, 3.34, 6.24], [10.35, 8.71, 7.81], [0.25, 9.65, 9.42], [5.54, 8.83, 7.3], [4.08, 8.04, 2.92], [7.21, 7.46, 3.19], [5.98, 9.26, 4.77], [5.75, 2.13, 10.32], [3.72, 5.45, 1.13], [3.94, 10.98, 3.67]], "Ni": [[0.15, 1.56, 7.78], [0.64, 8.19, 11.61], [6.08, 4.72, 0.02], [3.14, 7.79, 0.06], [3.16, 9.66, 5.67]], "Ta": [[1.05, 10.36, 4.45], [4.54, 1.78, 5.45], [4.37, 2.66, 0.64], [10.05, 8.68, 10.8], [7.11, 9.63, 11.39], [11.37, 8.94, 1.83], [0.55, 2.05, 12.02], [5.8, 6.4, 5.11], [8.34, 1.55, 9.94], [0.83, 8.42, 6.92], [9.19, 6.18, 8.85], [9.56, 3.1, 5.33], [5.65, 7.45, 0.75], [5.21, 0.73, 2.32], [1.58, 5.49, 11.39], [6.98, 0.1, 12.03], [2.35, 2.84, 7.51], [8.84, 9.72, 3.65], [10.57, 10.22, 5.59], [7.92, 10.56, 6.56], [9.75, 3.37, 8.14], [3.17, 10.29, 8.23], [8.21, 0.58, 2.4], [7.37, 6.84, 10.77], [11.98, 0.72, 5.26], [7.53, 4.61, 6.72], [9.85, 3.76, 11.0], [10.84, 6.46, 11.82], [7.34, 4.16, 9.65], [2.43, 9.98, 10.98], [3.49, 7.36, 6.42], [12.08, 6.72, 9.18], [0.29, 3.75, 9.49], [8.62, 5.53, 4.3], [1.87, 3.09, 4.73], [8.32, 5.41, 0.91], [6.61, 10.15, 2.15], [4.43, 10.15, 0.74], [1.7, 0.46, 9.58], [9.17, 3.39, 2.54], [1.23, 5.61, 6.35], [6.43, 11.36, 9.02], [11.66, 2.25, 3.0], [8.23, 7.6, 6.23], [9.95, 1.24, 0.32], [2.39, 0.26, 6.22], [1.88, 3.69, 1.87], [9.66, 0.51, 7.43], [7.09, 1.65, 7.16], [2.75, 5.35, 8.63], [3.0, 2.9, 10.39], [6.06, 4.98, 2.58], [2.59, 0.28, 0.49], [7.4, 2.73, 0.48], [4.24, 0.99, 8.3], [5.92, 6.4, 8.2], [11.09, 7.61, 4.71], [9.36, 11.1, 10.0], [11.1, 1.19, 9.85], [1.24, 6.76, 1.72], [7.8, 8.79, 8.81], [9.27, 0.45, 4.77], [0.15, 11.19, 7.46], [11.42, 11.68, 2.5], [11.96, 11.07, 11.77], [5.1, 11.29, 6.4], [11.46, 4.31, 1.07], [9.29, 10.66, 0.81], [8.58, 8.1, 1.1], [4.53, 5.61, 10.62], [1.83, 9.8, 1.7], [4.95, 8.62, 10.06], [2.97, 5.61, 3.85], [2.07, 0.76, 3.16], [6.93, 2.76, 4.27], [11.92, 4.98, 3.88]]}}, "density": {"method": "The volume that VASP's r²SCAN gave after the learned potential's quench.", "known_error": "Against 31 measured amorphous metals it was 3% high on average, and its root-mean-square error in a change was 9%.", "g_per_cm3": 14.8}, "resistivity": {"method": "Calculated by the Kubo–Greenwood formula, in r²SCAN without spin, by our plane-wave PAW DFT code, at 500 eV on a shifted 3×3×3 mesh. The formula's delta function is broadened to a half-width of 0.1 eV at 1/e of its height. The conductivity is averaged over the axes. The structure is VASP's relaxed one, with no thermal motion, so the temperature enters only by the Fermi function. Spin–orbit coupling, localisation beyond the cell, and a real sample's impurities, voids and surfaces are left out.", "known_error": "It narrowly missed our bar on 93 measured amorphous metals with under 40% of Mn, Fe and Co. It was about 10% low on average, and the root-mean-square error of the logarithm was 26% (32% among films), against 53% for one constant. By a split made afterwards, the 71 that are based on transition metals give 21% against 28%, with 83% of clearly different pairs in the right order, where our bar is 85%. All ten that measure over 300 µΩ cm came out at 0.4 to 0.7 of that. Only one of the 93 held nitrogen, and none was a boride or phosphide of an early transition metal.", "at_300_k_microohm_cm": 140.0, "at_other_broadenings_microohm_cm": {"0.05 eV": 145.0, "0.2 eV": 137.0, "0.4 eV": 134.0}, "notes_on_the_results": {"cautions": ["Among the checked alloys that were calculated at 100 to 200 µΩ cm, one constant did as well as this method (22%), so a small difference from another such alloy may not be real."]}}, "density_of_states": {"method": "Our sums over the same levels, in r²SCAN without spin, by our plane-wave PAW DFT code, each broadened by exp(−x²/s²) with s = 0.15 eV, and counting both spins.", "known_error": "It wasn't checked against measurements. A measured Sommerfeld coefficient is larger than the bare one, by the electrons' coupling to vibrations and spins.", "at_the_fermi_level_per_ev_and_atom": 0.82}, "run_times": ["r²SCAN ground state and Kubo–Greenwood sums in our DFT code (100 atoms): 387 s on 16 vCPUs (AMD EPYC)."]}